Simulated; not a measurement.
{"formula": "Ba3AsN", "space_group": "C2/m", "property": "surface energy and band edges", "of": {"face": "(2 0 -1)", "terminations": ["half a plane of Ba, with N at 0.53 Å beneath it as cut", "half a plane of Ba, with As at 1.45 Å beneath it as cut"]}, "method": {"name": "r²SCAN+rVV10 on a slab", "program": "dft"}, "notes": ["The cut leaves half of one plane on each side, and a face that ends in a whole plane can have very different values.", "The slab's two sides differ, so its energy and stress are their means, and any pair of numbers is in the order of the terminations.", "The slab is bare and stoichiometric. A learned potential (PET-OMat) chose its cut.", "The remaining notes are on the crystal's structure and ground state.", "The gap in r²SCAN+rVV10 is typically 20 to 30% too narrow, by our tests."], "caution": "Some of these results are doubtful; see the notes after them.", "values": {"mean_surface_energy_J_per_m2": null, "ionisation_energy_eV": null, "electron_affinity_eV": null}, "structure": {"cell": {"a": 12.582, "b": 7.268, "c": 6.623, "beta": 95.31}, "sites": [["Ba", "4i", 0.165, 0, 0.302], ["Ba", "8j", 0.0825, 0.2468, 0.7767], ["As", "4i", 0.335, 0, 0.7542], ["N", "2a", 0, 0, 0], ["N", "2c", 0, 0, 0.5]], "relaxed_in": "r²SCAN+rVV10", "starting_structure": "a calculated one from the Alexandria database", "slab": {"atoms": 50, "thickness_A": 23.8, "surface_cell": {"a": 7.27, "b": 9.43, "gamma": 112.7}}}, "ground_state": {"method": "r²SCAN+rVV10", "program": "dft", "energy_above_hull_meV_per_atom": 0, "magnetic_order": "none"}, "notes_on_the_results": {"notes": ["As cut, the slab has an electric field inside, from a polar cut or from charge that passes between its sides, and it wasn't relaxed. Another termination of this face needn't have one. Such a field tilts a slab's levels, and makes its energy depend on its thickness. So its figures are unreliable, and none is given as a value.", "The cut breaks 7.9 Ba–As (3.61 to 3.68 Å) and 4.7 Ba–N (2.56 to 2.70 Å) bonds per nm², besides 4.7 Ba–As (4.18 Å) contacts, for the two new faces together."], "on_the_method": {"known_error": "None applies, since it gives no value."}}, "run_times": {"this_property": ["The learned potential PET-OMat, first guess at the structure, which DFT may not use (10 atoms): 8 s on 4 vCPUs (Intel Xeon).", "The learned potential PET-OMat, screening and relaxations of candidate slabs, 4 runs (at most 128 atoms): from 44 s (1 face) to 5.8 min (12 faces) on 16 vCPUs (AMD EPYC), summing to 9.6 min.", "r²SCAN+rVV10 relaxation in a fixed cell, 4 runs (cell with vacuum): from 25 s (30 atoms, 9 k-points, 6 steps) to 78 s (40 atoms, 16 k-points, 6 steps) on 16 vCPUs (AMD EPYC), summing to 3.0 min.", "r²SCAN+rVV10 single point, 14 runs: from 10 s (30 atoms, 9 k-points, cell with vacuum) to 2.8 min (50 atoms, 48 k-points, cell with vacuum) on 16 vCPUs (AMD EPYC), summing to 9.9 min.", "r²SCAN+rVV10 single point, 4 runs (10 atoms): from 9 s (36 k-points) to 28 s (120 k-points) on 4 vCPUs (AMD EPYC), summing to 67 s.", "r²SCAN+rVV10 single point with band energies, 2 runs (40 atoms, 20 k-points, cell with vacuum): 59 s (bands at 16 k-points) and 77 s (bands at 20 k-points) on 16 vCPUs (AMD EPYC).", "r²SCAN+rVV10 single point with band energies, 2 runs (10 atoms, bands at 1 k-point): 8 s (36 k-points) and 9 s (50 k-points) on 4 vCPUs (AMD EPYC).", "HSE06 single point with band energies (10 atoms, 50 k-points, bands at 3 k-points): 18 s on 16 vCPUs (AMD EPYC).", "HSE06 single point, 2 runs (30 atoms, 9 k-points, cell with vacuum): 74 to 80 s each on 16 vCPUs (AMD EPYC).", "Together these used 7.5 vCPU-hours.", "These runs were for 5 cuts of its faces together."]}}